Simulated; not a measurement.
{"formula": "Sr3LaCo2O8", "space_group": "Cm", "property": "a calculation that gave no result", "of": {"calculation": "a slab", "settings": {"faces": 3, "most_electrons": 3000, "hybrid_electrons": 1200, "states": true, "thickness": 12, "hybrid": true}, "face": "(1 1 0)", "cut": "1 of 3"}, "method": {"name": "a slab, for the crystal as relaxed in r²SCAN+U (U = 2.3 eV on Co)", "program": "dft"}, "notes": ["The remaining notes are on the crystal's structure and ground state.", "The crystal's structure is within 0.1 Å of space group Amm2.", "In our tests on oxides, the gap in r²SCAN with a U missed measured ones by 0.5 eV on average, and was about as often too wide as too narrow.", "r²SCAN+U can choose the wrong magnetic order, or give one to a crystal that really has none.", "With a U, an order of the d orbitals can distort a crystal far more than it really does."], "structure": {"cell": {"a": 12.52, "b": 5.41, "c": 5.368, "beta": 90.03}, "sites": [["Sr", "2a", 0, 0, 0], ["Sr", "2a", 0.2135, 0, 0.4996], ["Sr", "2a", 0.4974, 0, 0.4985], ["La", "2a", 0.7159, 0, 0.9978], ["Co", "2a", 0.3586, 0, 0.9995], ["Co", "2a", 0.8585, 0, 0.4996], ["O", "2a", 0.0116, 0, 0.4974], ["O", "2a", 0.1946, 0, 0.9984], ["O", "2a", 0.5277, 0, 0], ["O", "2a", 0.6997, 0, 0.5016], ["O", "4b", 0.3541, 0.256, 0.2484], ["O", "4b", 0.3556, 0.2558, 0.7499]], "relaxed_in": "r²SCAN+U (U = 2.3 eV on Co)", "starting_structure": "a calculated one from the Materials Project"}, "ground_state": {"method": "r²SCAN+U", "program": "dft", "energy_above_hull_meV_per_atom": 0, "magnetic_order": "antiferromagnetic", "kind_of_order_is_decided_in_this_method": false}, "notes_on_the_results": {"notes": ["The slab of (1 1 0) gave no values. A run needed more time or memory than it was given.", "The remaining notes are on the crystal's structure and ground state.", "The crystal's relaxation began in space group Amm2 with 14 atoms in the primitive cell, and didn't keep that symmetry."]}, "run_times": {"this_calculation": ["The learned potential PET-OMat, first guess at the structure, which DFT may not use (28 atoms): 12 s on 4 vCPUs (AMD EPYC).", "The learned potential PET-OMat, screening and relaxations of candidate slabs, 4 runs: from 79 s (at most 96 atoms, 1 face) to 5.1 min (at most 200 atoms, 5 faces) on 16 vCPUs, summing to 12 min.", "r²SCAN+U single point, with its SCF unconverged, 2 runs (56 atoms, 36 k-points, spin-polarised, cell with vacuum): 39 to 57 min each on 16 vCPUs (AMD EPYC).", "r²SCAN+U single point, out of memory (56 atoms, 36 k-points, spin-polarised, cell with vacuum): 8 s on 16 vCPUs (AMD EPYC).", "r²SCAN+U single point, out of memory (140 atoms, 44 k-points, spin-polarised, cell with vacuum): 2.4 min on 32 vCPUs (Intel Xeon).", "r²SCAN+U single point, 10 runs (spin-polarised): from 54 s (28 atoms, 126 k-points) to 30 min (140 atoms, 18 k-points, cell with vacuum) on 16 vCPUs (AMD EPYC), summing to 75 min.", "r²SCAN+U single point, 4 runs (140 atoms, spin-polarised, cell with vacuum): from 39 min (18 k-points) to 1.9 h (44 k-points) on 32 vCPUs, summing to 4.2 h.", "r²SCAN+U relaxation in a fixed cell, 8 runs (spin-polarised): from 6.4 min (28 atoms, 126 k-points, 12 steps) to 18 min (84 atoms, 10 k-points, cell with vacuum, 12 steps) on 16 vCPUs, summing to 91 min.", "r²SCAN+U single point with band energies (28 atoms, 60 k-points, bands at 1 k-point, spin-polarised): 41 s on 16 vCPUs (AMD EPYC).", "r²SCAN+U single point with band energies (28 atoms, 18 k-points, bands at 1 k-point, spin-polarised): 57 s on 4 vCPUs (Intel Xeon).", "HSE06 single point with band energies (28 atoms, 18 k-points, bands at 6 k-points, spin-polarised): 3.4 min on 16 vCPUs (AMD EPYC).", "Together these used 211 vCPU-hours."]}}